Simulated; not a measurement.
{"formula": "Ag4TeO5", "space_group": "I4/m", "property": "electronic permittivity and Born charges", "method": {"name": "HSE06 perturbation theory, with the ions held, on the structure from r²SCAN", "program": "dft", "known_error": "In our tests of HSE06 on 19 crystals without moments, the electronic permittivity was typically 2% from the measured one, and at worst 35% too low."}, "notes": ["The indices and the reflectance, at normal incidence, hold well below the gap and above the vibrations, and the polarisability is by Clausius and Mossotti's relation. A single permittivity is a mean over directions, and the single index and the reflectance follow from the mean electronic permittivity. The principal indices are listed lowest first, and the birefringence is their spread.", "Tensors have x along a and y in the plane of a and b, and a Born tensor is that of the atom at its site's listed position, with a row for each direction of the field. An element's sites are numbered in the structure's order.", "The structure's stability wasn't tested in HSE06.", "The values leave out spin–orbit coupling.", "The remaining notes are on the crystal's structure and ground state.", "r²SCAN puts Cu's and Ag's filled d levels too high, so such a compound's gap is typically 0.8 to 1.5 eV too narrow, and can close."], "caution": "Some of these results are doubtful; see the notes after them.", "values": {"electronic_permittivity": 5.94, "refractive_index": 2.44, "principal_refractive_indices": [2.378, 2.467, 2.467], "birefringence": 0.089, "reflectance_below_the_gap": 0.175, "electronic_polarisability_Å3_per_formula_unit": 20.4, "electronic_permittivity_tensor": [[6.09, 0, 0], [0, 6.09, 0], [0, 0, 5.66]], "born_charges_e": [{"site": "Ag", "mean": 1.38, "tensor": [[1.28, 0.2, 0], [0.44, 1.49, 0], [0, 0, 1.38]]}, {"site": "Te", "mean": 6.01, "tensor": [[5.77, 1.45, 0], [-1.45, 5.77, 0], [0, 0, 6.49]]}, {"site": "O1", "mean": -2.54, "tensor": [[-1.37, -0.22, 0], [0.22, -1.37, 0], [0, 0, -4.89]]}, {"site": "O2", "mean": -2.25, "tensor": [[-2.0, -0.07, 0], [0.31, -2.96, 0], [0, 0, -1.78]]}]}, "structure": {"cell": {"a": 8.395, "c": 3.902}, "sites": [["Ag", "8h", 0.1421, 0.3822, 0], ["Te", "2a", 0, 0, 0], ["O", "2b", 0, 0, 0.5], ["O", "8h", 0.0848, 0.7866, 0]], "relaxed_in": "r²SCAN", "starting_structure": "a calculated one from the Alexandria database"}, "ground_state": {"method": "r²SCAN", "program": "dft", "energy_above_hull_meV_per_atom": 18, "magnetic_order": "none"}, "notes_on_the_results": {"notes": ["Where the gap without exact exchange is narrow or closed, as it is here, HSE06's electronic permittivity can be far off.", "The remaining notes are on the crystal's structure and ground state.", "The crystal's relaxation began in space group I4 with 10 atoms in the primitive cell, and ended within 0.03 Å of the higher symmetry of space group I4/m.", "Another structure of this formula, one from the Materials Project in space group C2/c, lies 8 meV per atom below the crystal."]}, "run_times": {"this_property": ["HSE06 single point (10 atoms, 81 k-points): 26 s on 16 vCPUs (Intel Xeon).", "HSE06 DFPT permittivity and Born charges with their ground state (10 atoms, 81 k-points, further k-points of its own for the field's response): 6.7 min on 16 vCPUs (Intel Xeon).", "Together these used 1.9 vCPU-hours."]}}